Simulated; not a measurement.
{"formula": "KSCN", "space_group": "Pbcm", "property": "phonon spectrum", "method": {"name": "harmonic phonons by finite displacements in r²SCAN", "program": "The DFT code for the forces and phonopy 4.13 for the interpolation, with our own scripts for the force constants and sums", "known_error": "In our tests of r²SCAN on insulators without moments, the highest optical frequency at Γ, without any longitudinal shift, was typically 1.3% from the measured one (91 crystals) and the entropy at 298 K 1.2% (62), with nine in ten within about 6 and 4%, but one soft polar mode was 30% too low."}, "notes": ["The force constants are from frozen waves at 8 distinct wavevectors, on a superlattice that is at least 13 Å across.", "The LO–TO splitting is from Born charges and ε∞ found by perturbation theory with r²SCAN.", "The optical frequencies at Γ are without the shift of the longitudinal modes.", "The sums over the modes are given whether or not the crystal survives to each temperature, and leave out anharmonicity and thermal expansion.", "An instability between the calculated wavevectors could be missed, as could a weak one to a uniform strain.", "The Debye temperature is that of a Debye spectrum with the same mean frequency, and can lie far from the usual one, which rests on the sound waves.", "The dispersion's lines are in the reciprocal axes of the conventional cell, and run from Γ up to the wave that doubles the primitive cell. A point with * is interpolated, which is least sure for the lowest branches, and can make a real mode imaginary. At ζ = 0 the longitudinal modes have their shift for that direction.", "Wavevectors q are in the reciprocal axes of the conventional cell.", "The remaining notes are on the crystal's structure and ground state.", "The gap in r²SCAN is typically 20 to 30% too narrow, by our tests."], "structure": {"cell": {"a": 6.696, "b": 6.665, "c": 7.517}, "sites": [["K", "4c", 0.1967, 0.25, 0], ["C", "4d", 0.2313, 0.7102, 0.25], ["N", "4d", 0.1104, 0.5813, 0.25], ["S", "4d", 0.3975, 0.8887, 0.25]], "relaxed_in": "r²SCAN", "starting_structure": "a calculated one from the Materials Project"}, "values": {"has_imaginary_modes": false, "highest_frequency_cm-1": 2099, "optical_frequencies_at_gamma_cm-1": [67, 71, 75, 78, 78, 82, 90, 95, 98, 99, 102, 105, 108, 108, 110, 112, 114, 127, 127, 129, 133, 138, 142, 144, 151, 151, 158, 166, 174, 490, 495, 497, 498, 504, 505, 505, 507, 792, 793, 793, 794, 2074, 2075, 2082, 2084], "highest_longitudinal_frequency_at_gamma_cm-1": 2099, "frequencies_at_zone_boundary_cm-1": {"q = (0, 0, 1/2)": [43, 43, 46, 46, 70, 70, 81, 81, 87, 87, 92, 92, 108, 108, 109, 109, 109, 109, 113, 113, 120, 120, 130, 130, 141, 141, 152, 152, 167, 167, 174, 174, 494, 494, 497, 497, 504, 504, 506, 506, 793, 793, 794, 794, 2078, 2078, 2080, 2080], "q = (1/2, 0, 0)": [47, 50, 58, 64, 66, 73, 82, 87, 89, 95, 99, 100, 103, 103, 105, 105, 108, 108, 110, 112, 130, 131, 132, 132, 132, 137, 138, 142, 144, 150, 170, 200, 490, 495, 497, 499, 504, 506, 506, 506, 792, 793, 794, 795, 2078, 2081, 2090, 2092], "q = (0, 1/2, 0)": [53, 53, 61, 61, 69, 69, 79, 79, 93, 93, 98, 98, 101, 101, 102, 102, 113, 113, 118, 118, 124, 124, 134, 134, 138, 138, 139, 139, 156, 156, 174, 174, 493, 493, 498, 498, 505, 505, 506, 506, 793, 793, 794, 794, 2079, 2079, 2094, 2094], "q = (1/2, 1/2, 0)": [56, 56, 60, 60, 68, 68, 74, 74, 76, 76, 85, 85, 85, 85, 115, 115, 120, 120, 127, 127, 132, 132, 134, 134, 142, 142, 147, 147, 154, 154, 166, 166, 493, 493, 498, 498, 504, 504, 504, 504, 793, 793, 795, 795, 2075, 2075, 2095, 2095], "q = (1/2, 0, 1/2)": [63, 63, 63, 63, 71, 71, 78, 78, 89, 89, 98, 98, 108, 108, 112, 112, 113, 113, 116, 116, 125, 125, 128, 128, 133, 133, 139, 139, 148, 148, 180, 180, 493, 493, 498, 498, 505, 505, 506, 506, 792, 792, 795, 795, 2082, 2082, 2084, 2084], "q = (0, 1/2, 1/2)": [64, 64, 64, 64, 76, 76, 76, 76, 92, 92, 92, 92, 103, 103, 103, 103, 114, 114, 114, 114, 131, 131, 131, 131, 140, 140, 140, 140, 161, 161, 161, 161, 496, 496, 496, 496, 505, 505, 505, 505, 793, 793, 793, 793, 2084, 2084, 2084, 2084], "q = (1/2, 1/2, 1/2)": [68, 68, 68, 68, 76, 76, 76, 76, 82, 82, 82, 82, 93, 93, 93, 93, 123, 123, 123, 123, 135, 135, 135, 135, 142, 142, 142, 142, 158, 158, 158, 158, 496, 496, 496, 496, 504, 504, 504, 504, 794, 794, 794, 794, 2085, 2085, 2085, 2085]}, "dispersion_cm-1": {"(ζ, 0, 0)": {"ζ = 0": [0, 0, 0, 67, 71, 75, 78, 78, 82, 90, 95, 98, 99, 102, 105, 108, 110, 112, 114, 127, 127, 129, 129, 133, 142, 144, 151, 151, 153, 158, 166, 190, 490, 495, 497, 498, 504, 505, 505, 509, 792, 793, 794, 794, 2074, 2082, 2084, 2098], "ζ = 1/4*": [25, 38, 51, 62, 66, 68, 84, 88, 90, 94, 94, 95, 96, 99, 106, 107, 107, 111, 114, 124, 126, 129, 133, 133, 139, 140, 142, 147, 150, 153, 168, 195, 490, 495, 497, 499, 504, 505, 505, 508, 792, 793, 794, 794, 2075, 2083, 2085, 2096], "ζ = 1/2": [47, 50, 58, 64, 66, 73, 82, 87, 89, 95, 99, 100, 103, 103, 105, 105, 108, 108, 110, 112, 130, 131, 132, 132, 132, 137, 138, 142, 144, 150, 170, 200, 490, 495, 497, 499, 504, 506, 506, 506, 792, 793, 794, 795, 2078, 2081, 2090, 2092]}, "(0, ζ, 0)": {"ζ = 0": [0, 0, 0, 67, 71, 75, 78, 78, 82, 90, 95, 98, 99, 102, 105, 108, 108, 110, 114, 121, 127, 129, 133, 138, 138, 142, 144, 151, 158, 166, 174, 177, 490, 495, 497, 498, 505, 505, 505, 507, 793, 793, 793, 794, 2075, 2082, 2084, 2099], "ζ = 1/4*": [27, 37, 54, 63, 66, 76, 79, 80, 87, 89, 90, 90, 95, 105, 108, 110, 115, 115, 116, 117, 126, 128, 133, 135, 139, 139, 140, 149, 153, 163, 173, 176, 491, 495, 497, 498, 505, 505, 505, 507, 792, 793, 794, 794, 2077, 2081, 2088, 2098], "ζ = 1/2": [53, 53, 61, 61, 69, 69, 79, 79, 93, 93, 98, 98, 101, 101, 102, 102, 113, 113, 118, 118, 124, 124, 134, 134, 138, 138, 139, 139, 156, 156, 174, 174, 493, 493, 498, 498, 505, 505, 506, 506, 793, 793, 794, 794, 2079, 2079, 2094, 2094]}, "(0, 0, ζ)": {"ζ = 0": [0, 0, 0, 67, 71, 75, 78, 78, 82, 90, 95, 98, 99, 102, 107, 108, 108, 110, 112, 114, 127, 127, 133, 138, 142, 144, 151, 151, 158, 166, 174, 180, 491, 495, 497, 498, 504, 505, 505, 507, 792, 793, 793, 794, 2074, 2075, 2082, 2084], "ζ = 1/4*": [22, 24, 40, 62, 65, 72, 73, 85, 85, 93, 95, 98, 102, 104, 104, 108, 109, 109, 111, 116, 123, 128, 128, 133, 140, 143, 152, 152, 165, 166, 172, 179, 492, 496, 497, 497, 504, 505, 505, 507, 792, 793, 793, 794, 2075, 2077, 2081, 2083], "ζ = 1/2": [43, 43, 46, 46, 70, 70, 81, 81, 87, 87, 92, 92, 108, 108, 109, 109, 109, 109, 113, 113, 120, 120, 130, 130, 141, 141, 152, 152, 167, 167, 174, 174, 494, 494, 497, 497, 504, 504, 506, 506, 793, 793, 794, 794, 2078, 2078, 2080, 2080]}}, "density_of_states": {"bin_width_cm-1": 200, "percent_of_modes": [67, 0, 17, 8, 0, 0, 0, 0, 0, 0, 8]}, "mean_frequency_cm-1": 396, "mean_frequency_by_element_cm-1": {"K": 103, "C": 747, "N": 514, "S": 219}, "debye_temperature_of_the_mean_frequency_K": 760, "widest_gap_cm-1": 1279, "branch_groups": [{"branches": 32, "range_cm-1": [0, 200], "kinetic_energy_percent": {"K": 37, "S": 31, "N": 23}}, {"branches": 8, "range_cm-1": [490, 509], "kinetic_energy_percent": {"C": 74, "N": 21}}, {"branches": 4, "range_cm-1": [791, 795], "kinetic_energy_percent": {"S": 43, "N": 38, "C": 19}}, {"branches": 4, "range_cm-1": [2074, 2099], "kinetic_energy_percent": {"C": 61, "N": 38}}], "zero_point_energy_meV_per_atom": 73.6, "vibrational_free_energy_meV_per_atom": {"50 K": 73, "100 K": 69, "200 K": 50, "298 K": 23, "600 K": -96, "1000 K": -307}, "vibrational_entropy_J_per_K_mol_atoms": {"50 K": 4.2, "100 K": 11.9, "200 K": 22.7, "298 K": 30.1, "600 K": 44.7, "1000 K": 56.4}, "isochoric_heat_capacity_J_per_K_mol_atoms": {"50 K": 8.0, "100 K": 13.6, "200 K": 17.5, "298 K": 19.5, "600 K": 22.1, "1000 K": 23.5}, "isochoric_specific_heat_at_298_K_J_per_g_K": 0.804, "mean_on_site_force_constant_N_per_m": {"K": 27, "C": 744, "N": 561, "S": 219}, "rms_displacement_along_one_axis_at_298_K_Å": {"K": 0.171, "C": 0.153, "N": 0.179, "S": 0.171}, "rms_displacement_along_one_axis_at_0_K_Å": {"K": 0.069, "C": 0.072, "N": 0.084, "S": 0.07}, "rms_displacement_by_axis_at_298_K_Å": {"K": {"a": 0.186, "b": 0.172, "c": 0.155}, "C": {"a": 0.147, "b": 0.146, "c": 0.165}, "N": {"a": 0.165, "b": 0.163, "c": 0.207}, "S": {"a": 0.158, "b": 0.153, "c": 0.197}}}, "measured": ["The measured heat capacity is 22.12 J/(K·mol of atoms), at 298 K (quoted by the CRC Handbook of Chemistry and Physics, 2000).", "The measured standard entropy is 31.07 J/(K·mol of atoms), at 298 K (quoted by the CRC Handbook of Chemistry and Physics, 2000).", "A measured heat capacity is at constant pressure, and so tends to lie above one at constant volume. It also includes any share of the spins and of the conduction electrons.", "A measured entropy includes any share of the spins and of the conduction electrons, and what expansion adds, which a value at a fixed volume leaves out.", "Measured: heat capacity 88.53 J/(mol K) (298 K).", "Measured: heat capacity 88.5 J/(mol K) (298 K).", "Measured: standard entropy 124.3 J/(mol K), or 31.07 J/(K·mol of atoms) (298.15 K, evaluated compilation).", "Measured: standard entropy 124.3 J/(mol K) (298.15 K, evaluated compilation)."], "ground_state": {"method": "r²SCAN", "program": "dft", "energy_above_hull_meV_per_atom": 34, "magnetic_order": "none"}, "notes_on_the_results": {"notes": ["The zone's boundary is listed only where a wave doubles the cell. The softest mode there has 43% of its kinetic energy on K, 31% on S, 14% on N and 12% on C, and moves the atoms mostly along a."]}, "run_times": {"this_property": ["r²SCAN single point, 17 runs (16 atoms, 32 k-points): 12 to 16 s each on 4 vCPUs (AMD EPYC), summing to 4.2 min.", "r²SCAN single point, 48 runs (32 atoms, 16 k-points): 9 to 35 s each on 16 vCPUs (AMD EPYC), summing to 9.7 min.", "r²SCAN DFPT permittivity and Born charges with their ground state (16 atoms, 36 k-points, further k-points of its own for the field's response): 12 s on 16 vCPUs (AMD EPYC).", "phonopy, phonon spectrum and thermal properties from given force constants (16 atoms): 3 s on 4 vCPUs (AMD EPYC).", "phonopy, phonon density of states from given force constants (16 atoms): 3 s on 4 vCPUs (AMD EPYC).", "phonopy, phonon dispersion from given force constants (16 atoms): 2 s on 4 vCPUs (AMD EPYC).", "Together these used 2.9 vCPU-hours."]}}